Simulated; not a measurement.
{"formula": "Ba8Bi3AsBr4", "space_group": "R-3m", "property": "relaxed structure and formation energy", "method": {"name": "r²SCAN+rVV10", "program": "dft"}, "notes": ["A learned potential took the relaxation's first steps, and DFT finished it. No distortion of lower symmetry was looked for, except any that an order of spins or orbitals brings, so the crystal may be unstable against one.", "The values with spin–orbit coupling rest on a further run, with no atom moved. All the others leave it out.", "The hull is built from a list of measured and predicted phases of these elements, in the same method. Most of those were relaxed by a learned potential and then loosely by DFT, which in a few left the potential's cell as it was.", "Without spin–orbit coupling, which lowers free atoms of Tl, Pb, Bi and Po, the cohesive energy is too high.", "A label such as Ba1 counts that element's sites, in the structure's order.", "The formation energy is relative to bcc Ba, rhombohedral Bi, grey As and solid Br₂.", "Our list of phases has no other structure of this formula, so none was compared.", "Its two gaps alone don't show whether spin–orbit coupling has inverted the bands.", "Without spin–orbit coupling, the gap in r²SCAN+rVV10 of a compound of Pb, Bi or Po can be far wider than the real one, as it is in PbTe and Bi₂Te₃.", "With spin–orbit coupling a gap in r²SCAN+rVV10 is usually too narrow, unless the bands are inverted, so it needn't be nearer the real one than the gap without."], "caution": "Some of these results are doubtful; see the notes after them.", "values": {"formation_energy_eV_per_atom": -1.741, "energy_above_hull_meV_per_atom": 47, "cohesive_energy_eV_per_atom": 3.89, "band_gap_eV": 0.95, "density_g_per_cm3": 5.32, "volume_Å3_per_atom": 41.35, "magnetic_order": "none", "formation_energy_with_spin_orbit_eV_per_atom": -1.734, "band_gap_with_spin_orbit_eV": 0.56, "dimensions_of_bonding": 3, "is_polar": false, "nearest_neighbours_Å": {"Ba–As": 3.31, "Ba–Bi": 3.42, "Ba–Br": 3.5}, "neighbours": {"Ba1": "3 Bi at 3.42 Å and 3 Br at 3.51 Å", "Ba2": "1 As at 3.31 Å, 2 Bi at 3.43 Å and 3 Br (2 at 3.50 and 1 at 3.62 Å) [BaAsBr₃, with angles of 89, 90, 91 and 178°]", "Bi": "6 Ba (2 at 3.42 and 4 at 3.43 Å) [octahedron, angles 83 to 97°]", "As": "6 Ba at 3.31 Å [AsBa₆ octahedron, angles 87 to 93°]", "Br1": "6 Ba at 3.62 Å [BrBa₆ octahedron]", "Br2": "6 Ba (4 at 3.50 and 2 at 3.51 Å) [BrBa₆ octahedron, angles 87 to 93°]"}, "lowest_mixture_of_other_formulas": [{"formula": "Ba5Bi3Br", "space_group": "P6_3/mcm", "share_of_atoms": 0.562, "formation_energy_eV_per_atom": -1.485, "structure_is_from": "our own calculations"}, {"formula": "Ba2AsBr", "space_group": "R-3m", "share_of_atoms": 0.25, "formation_energy_eV_per_atom": -1.892, "structure_is_from": "OQMD"}, {"formula": "BaBr2", "space_group": "Pnma", "share_of_atoms": 0.188, "formation_energy_eV_per_atom": -2.556, "structure_is_from": "the Materials Project"}], "energy_above_that_mixture_meV_per_atom": 47}, "structure": {"cell": {"a": 9.967, "c": 23.071}, "sites": [["Ba", "6c", 0, 0, 0.2465], ["Ba", "18h", 0.161, 0.839, 0.5776], ["Bi", "9d", 0.5, 0, 0.5], ["As", "3b", 0, 0, 0.5], ["Br", "3a", 0, 0, 0], ["Br", "9e", 0.5, 0, 0]], "relaxed_in": "r²SCAN+rVV10", "before_relaxation": {"source": "a calculated one from the Alexandria database", "space_group": "R-3m", "cell": {"a": 10.045, "c": 23.958}, "sites": [["Ba", "6c", 0, 0, 0.245], ["Ba", "18h", 0.1606, 0.8394, 0.5759], ["Bi", "9d", 0.5, 0, 0.5], ["As", "3b", 0, 0, 0.5], ["Br", "3a", 0, 0, 0], ["Br", "9e", 0.5, 0, 0]]}}, "notes_on_the_results": {"notes": ["Through its 3 Br, Ba1 shares edges with 3 Ba, and corners with 9 Ba (Ba–Br–Ba 91 to 180°). Through its 1 As and 3 Br, Ba2 shares edges with 5 Ba, and corners with 10 Ba (Ba–As/Br–Ba 87 to 180°). That count leaves out Bi.", "No moments survive from a start with parallel spins.", "Whether the band gap is direct is left open, since the calculated cell is nearly 4 copies of a smaller one, whose bands it folds together."], "on_the_method": {"known_error": "On compounds with a large volume per atom in our tests, it missed measured formation enthalpies by 0.06 eV per atom and volumes by 1.7% on average. Its competing phases and elements may have used any of our builds. Put on one zero, their energies agreed within 0.13 meV per atom in nine of ten, but about one magnetic run in fifty ended in another state."}}, "run_times": {"relaxation_and_ground_state": ["The learned potential PET-MAD, first guess at the structure, which DFT may not use (16 atoms): 7 s on 4 vCPUs (AMD EPYC).", "r²SCAN+rVV10 single point, 2 runs (16 atoms): 23 s (3×3×3 k-mesh) and 31 s (16 k-points, spin-polarised) on 4 vCPUs (Intel Xeon).", "r²SCAN+rVV10 relaxation, 3 runs (16 atoms): from 7 s (3×3×3 k-mesh, 2 steps) to 13 s (4×4×4 k-mesh, 2 steps) on 16 vCPUs (Intel Xeon), summing to 32 s.", "r²SCAN+rVV10 single point with band energies (16 atoms, 50 k-points, bands at 32 k-points): 25 s on 16 vCPUs (Intel Xeon).", "r²SCAN+rVV10 single point with band energies (16 atoms, 50 k-points, bands at 3 k-points): 34 s on 4 vCPUs (Intel Xeon).", "r²SCAN+rVV10+SOC single point with band energies, 2 runs (16 atoms, 3×3×3 k-mesh): 30 s (bands at 9 k-points) and 37 s (with a search for the band edges over many further k-points) on 16 vCPUs (Intel Xeon).", "Together these used 39 vCPU-minutes."]}}